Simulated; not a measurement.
{"formula": "HfAg2Zn9", "space_group": "R-3m", "property": "electric field gradients and quadrupole couplings", "method": {"name": "r²SCAN", "program": "dft", "known_error": "In our tests on 74 crystals, 83 quadrupole couplings of various elements lay typically 10% from the measured ones, and within 25% four times in five, though small ones can be far off."}, "notes": ["The gradients are for atoms at rest. Vzz is the tensor's principal value of largest size. A coupling is the size of eQVzz/h, for the isotope's tabulated quadrupole moment Q (Stone, IAEA, INDC(NDS)-0833, 2021). A site's number counts its element's sites in the structure's order.", "Spin–orbit coupling is left out, which can move the gradients at and beside Hf. In our tests it moved some heavy elements' by next to nothing, and Bi's in Bi₂Se₃ by over half."], "caution": "Some of these results are doubtful; see the notes after them.", "values": {"sites": {"Hf": {"Vzz_1e21_V_per_m2": 12.6, "asymmetry": 0.0, "isotope": "177Hf", "quadrupole_coupling_size_MHz": 1025, "highest_NQR_line_MHz": 220}, "Ag": {"Vzz_1e21_V_per_m2": -0.07, "asymmetry": 0.0}, "Zn1": {"Vzz_1e21_V_per_m2": -6.39, "asymmetry": 0.0, "Vzz_axis": "along c", "isotope": "67Zn", "quadrupole_coupling_size_MHz": 18.9, "highest_NQR_line_MHz": 5.66}, "Zn2": {"Vzz_1e21_V_per_m2": -0.96, "asymmetry": 0.0, "Vzz_axis": "along c", "isotope": "67Zn", "quadrupole_coupling_size_MHz": 2.84, "highest_NQR_line_MHz": 0.853}, "Zn3": {"Vzz_1e21_V_per_m2": 2.09, "asymmetry": 0.8, "Vzz_axis": "at 52° to its shortest bond (to Zn)", "isotope": "67Zn", "quadrupole_coupling_size_MHz": 6.18, "highest_NQR_line_MHz": 1.69}}}, "structure": {"cell": {"a": 5.076, "c": 24.419}, "sites": [["Hf", "3a", 0, 0, 0], ["Ag", "6c", 0, 0, 0.1389], ["Zn", "3b", 0, 0, 0.5], ["Zn", "6c", 0, 0, 0.3333], ["Zn", "18h", 0.1646, 0.8354, 0.2488]], "relaxed_in": "r²SCAN", "starting_structure": "a calculated one from the Alexandria database"}, "ground_state": {"method": "r²SCAN", "program": "dft", "energy_above_hull_meV_per_atom": 66, "magnetic_order": "none"}, "notes_on_the_results": {"notes": ["At Zn2, a coarser mesh of k-points changes the gradient by 8%.", "At Hf and Ag, a coarser mesh of k-points may change the gradient by up to a quarter, or by 0.04 × 10²¹ V/m² where it is small.", "Where the asymmetry is near 1, Vzz's sign and axis say little."]}, "run_times": {"this_property": ["r²SCAN single point with electric field gradients (12 atoms, 1,323 k-points): 17 s on 16 vCPUs (Intel Xeon).", "r²SCAN single point with electric field gradients (12 atoms, 500 k-points): 34 s on 4 vCPUs (Intel Xeon).", "Together these used 6.8 vCPU-minutes."]}}